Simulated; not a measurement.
{"formula": "C5H6N2", "space_group": "P2_12_12_1", "property": "electric field gradients and quadrupole couplings", "method": {"name": "r²SCAN+rVV10", "program": "dft", "known_error": "In our tests on 74 crystals, 83 quadrupole couplings of various elements lay typically 10% from the measured ones, and within 25% four times in five, though small ones can be far off."}, "notes": ["The gradients are for atoms at rest. Vzz is the tensor's principal value of largest size. A coupling is the size of eQVzz/h, for the isotope's tabulated quadrupole moment Q (Stone, IAEA, INDC(NDS)-0833, 2021). A site's number counts its element's sites in the structure's order.", "Our tests had no ²H, and no ¹⁴N in a molecule. Where water or a CH₃, NH₃ or NH₄ group turns, a measured coupling is an average, and can be far smaller.", "The remaining notes are on the crystal's structure and ground state.", "In a crystal of molecules, the gap in r²SCAN+rVV10 was typically 35 to 45% narrower than by G₀W₀ in our tests."], "structure": {"cell": {"a": 5.385, "b": 7.012, "c": 11.877}, "sites": [["C", "4a", 0.0238, 0.0422, 0.0309], ["C", "4a", 0.062, 0.6375, 0.372], ["C", "4a", 0.0777, 0.1301, 0.2255], ["C", "4a", 0.126, 0.0548, 0.6432], ["C", "4a", 0.2506, 0.9432, 0.0415], ["H", "4a", 0.0102, 0.5011, 0.639], ["H", "4a", 0.0474, 0.6326, 0.8478], ["H", "4a", 0.0111, 0.2044, 0.3], ["H", "4a", 0.173, 0.135, 0.4709], ["H", "4a", 0.2348, 0.7167, 0.3731], ["H", "4a", 0.2517, 0.6283, 0.5754], ["N", "4a", 0.1026, 0.5423, 0.5671], ["N", "4a", 0.2054, 0.9626, 0.7355]], "relaxed_in": "r²SCAN+rVV10", "starting_structure": "a measured one from the Crystallography Open Database"}, "values": {"sites": {"C1": {"Vzz_1e21_V_per_m2": 3.39, "asymmetry": 0.76}, "C2": {"Vzz_1e21_V_per_m2": 1.75, "asymmetry": 0.39}, "C3": {"Vzz_1e21_V_per_m2": 3.03, "asymmetry": 0.55}, "C4": {"Vzz_1e21_V_per_m2": 3.1, "asymmetry": 0.56}, "C5": {"Vzz_1e21_V_per_m2": 1.68, "asymmetry": 0.45}, "H1": {"Vzz_1e21_V_per_m2": 2.77, "asymmetry": 0.22, "isotope": "2H", "quadrupole_coupling_size_MHz": 0.191, "highest_NQR_line_MHz": 0.154}, "H2": {"Vzz_1e21_V_per_m2": 2.81, "asymmetry": 0.08, "isotope": "2H", "quadrupole_coupling_size_MHz": 0.194, "highest_NQR_line_MHz": 0.149}, "H3": {"Vzz_1e21_V_per_m2": 2.78, "asymmetry": 0.08, "isotope": "2H", "quadrupole_coupling_size_MHz": 0.192, "highest_NQR_line_MHz": 0.148}, "H4": {"Vzz_1e21_V_per_m2": 2.92, "asymmetry": 0.08, "isotope": "2H", "quadrupole_coupling_size_MHz": 0.202, "highest_NQR_line_MHz": 0.156}, "H5": {"Vzz_1e21_V_per_m2": 2.85, "asymmetry": 0.08, "isotope": "2H", "quadrupole_coupling_size_MHz": 0.197, "highest_NQR_line_MHz": 0.152}, "H6": {"Vzz_1e21_V_per_m2": 3.67, "asymmetry": 0.17, "isotope": "2H", "quadrupole_coupling_size_MHz": 0.254, "highest_NQR_line_MHz": 0.201}, "N1": {"Vzz_1e21_V_per_m2": -7.58, "asymmetry": 0.37, "Vzz_axis": "at 83° to the line to its nearest atom, an H", "isotope": "14N", "quadrupole_coupling_size_MHz": 3.75, "highest_NQR_line_MHz": 3.16}, "N2": {"Vzz_1e21_V_per_m2": -7.74, "asymmetry": 0.02, "Vzz_axis": "at 58° to its shortest bond (to C)", "isotope": "14N", "quadrupole_coupling_size_MHz": 3.83, "highest_NQR_line_MHz": 2.89}}}, "ground_state": {"method": "r²SCAN+rVV10", "program": "dft", "energy_above_hull_meV_per_atom": 154, "magnetic_order": "none"}, "notes_on_the_results": {"notes": ["By Löwdin's projections, N1's p orbital along the axis of Vzz holds 1.68 electrons, and the two across it 1.28 each on average; N2's p orbital along the axis of Vzz holds 1.57 electrons, and the two across it 1.19 each on average. These counts move charge from anions to cations, so they compare only between sites with like neighbours, and to about 0.03 electron. In our tests such counts followed large changes of a gradient, but not always those of about 10%.", "The remaining notes are on the crystal's structure and ground state.", "Its volume ends 6% smaller than in the measured structure from which it began. The calculation leaves out thermal and zero-point expansion."]}, "run_times": {"this_property": ["r²SCAN+rVV10 single point with electric field gradients (52 atoms, 108 k-points): 16 s on 16 vCPUs (AMD EPYC).", "r²SCAN+rVV10 single point (52 atoms, 108 k-points): 31 s on 16 vCPUs (Intel Xeon).", "Together these used 13 vCPU-minutes."]}}